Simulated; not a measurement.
{"defect": "a dangling bond on Si, backed by three O", "passivant": "Sb in place of the Si", "place": "4.3 Å into the amorphous SiO₂ from interface 2, strained Si₀.₇₅Ge₀.₂₅(110) under SiO₂", "stack": "SiO₂ on strained Si₀.₇₅Ge₀.₂₅(110)", "series": ["one dangling bond's passivants (at H127, a dangling bond on Si, backed by three O) in a stack of SiO₂ on strained Si₀.₇₅Ge₀.₂₅(110), by the passivant", "Sb in place of the Si on the dangling bonds in a stack of SiO₂ on strained Si₀.₇₅Ge₀.₂₅(110)", "Sb in place of the X (X is the site's own atom), at the dangling bond that H127 leaves in a stack of SiO₂ on Si(110), and in stacks of the same bonding, by the channel's share of Ge"], "model": "The clean cell has 231 atoms and is 10.9 × 11.5 Å in the plane. It repeats 19 Å of Si₀.₇₅Ge₀.₂₅ and 12 Å of amorphous SiO₂, with no vacuum. In the plane the Si₀.₇₅Ge₀.₂₅ has r²SCAN's lattice constant of Si (a = 5.444 Å). The alloy has its share of Ge in each plane, at random, but its atoms that bond to the film's anions are all Si, and so are those that bear H. Its band edges are those of a 16-atom cell, which in r²SCAN lay within 0.06 eV (about 10% of the gap) of the mean of six random 64-atom ones. The film is one small, fully bonded network of about 2.3 g/cm³, which stands in for the glass. The channel's atoms with one, two and three bonds to O number 10, 1 and 0 at interface 1, and 10, 0 and 0 at interface 2. The cell has the bonds of a model of SiO₂ on Si(110). That is one of 48 networks that were annealed by switching bonds under a model of springs, with six H atoms on chosen sorts of site. The learned potential PET-MAD relaxed the lowest, and r²SCAN chose among eight for a low energy, a clean gap, a small field in the channel and a usual density. The cell was aged until 47 anneals and pushes with PET-MAD proposed nothing that r²SCAN put 0.01 eV lower. r²SCAN then relaxed its atoms and its period. A real interface has many local structures, and this is only one.", "method": "Plane-wave PAW DFT in our DFT code, with waves that fade out about a cutoff of 510 eV and end at 561, the one k-point (¼, ¼, ¼) and 0.01 eV of Gaussian smearing. The meta-GGA r²SCAN and the screened hybrid HSE06 each relaxed all the atoms, at a fixed lattice. The learned potential PET-MAD, which knows no charge, relaxed 22 starts of the bare defect and 14 with the passivant, and proposed their forms. Rough neutral single points, and then the relaxed states' orbitals, suggested which charges could be stable with the Fermi level between about -1.6 and 2.5 eV on HSE06's scale below. No charge past ±4 was tried, nor past ±2 in a cell that differs from the clean one only by an O atom or an added H. r²SCAN relaxed the likeliest forms, and any that were built by rule, with the charge +1, 0 or −1 when bare and 0 or −2 with the passivant. HSE06 relaxed the lowest of them, and further starts. Each charge's lowest state was then solved again with a free spin and a search for lower electronic states. A charge counts only if it stays at the defect, and its periodic images are removed by this study's own solution of Komsa and Pasquarello's model for layered dielectrics. The single points are only of the charges that HSE06 holds. So small a cell can't show a shallow level. A layer's band edges are calculated apart, in the same functional on a k-mesh, and lined up by the potential at its inner atoms. They are the bulk material's, and lack a thin layer's confinement, though a monolayer's are those of the lone sheet. A crystal's have r²SCAN's shift from spin–orbit coupling, which nothing else has, and a glass's lie in the tails of its bands. No energy has vibrations or temperature.", "known_errors": "Against 10 measured activation energies of H₂'s reaction with dangling bonds and of the H's loss, with zero-point terms, HSE06 was 0.35 eV off on average (16% of their size). That missed our marks, but beat predicting no change between like cases. The others' mean misses were: HISS 0.36 eV (17%), r²SCAN 0.39 eV (18%). At the Si and Ge of a channel, its barriers counted from H₂ in the gas were on average 0.33 eV too low (21%), and its energies to free an H atom 0.48 eV too high (18%). Some of the measured barriers count from H₂ dissolved in the oxide, which could move that first error by 0.1 eV (6%) either way. Those are all in Si, SiGe, SiC or SiO₂, and no other material's, passivant's or step's energy was checked. r²SCAN's anharmonic X–H stretches were on average 2.6% from 12 measured ones, some of them on free surfaces. That failed our check, as it did no better between like cases than predicting no change. Against 10 measured levels of dangling bonds at Si and SiC under SiO₂, HSE06 was 0.58 eV off on average (28% of the gap). That failed our check, as it did no better between like cases than predicting no change. On Si its +1/0 levels were on average 0.31 eV too low (28%), and its 0/−1 levels 0.13 eV too high (12%). On SiC those of a C adatom over a second-layer C, which may not be the measured centre, were 2.01 eV too high (62%). Against 46 measured levels of main-group defects in bulk crystals, placed in the middle of such stacks' channels, HSE06 gave a value for 43, and was 0.13 eV off on average (7% of the gap). That missed our marks, but beat predicting no change between like cases. Against 24 measured levels of transition metals placed likewise, HSE06 was 0.18 eV off on average (13% of the gap). That passed our check. Against 9 measured levels in insulators, which are less surely assigned, HSE06 gave a value for 7, and was 0.54 eV off on average (8% of the insulator's calculated gap), mostly too low. That missed our marks, but beat predicting no change between like cases. Against 36 measured valence offsets at insulators, HSE06 was 0.73 eV off on average (36% of their size), mostly too low. That missed our marks, but beat predicting no change between like cases. HSE06's isotropic hyperfine couplings were a median of 22% from 9 measured ones. That missed our marks, but beat predicting no change between like cases. A 4×4 k-mesh moved r²SCAN's formation energies of seven defects by up to 0.03 eV (about 1%) in a stack on Si that is 12 Å wide, and a Si vacancy's by 0.18 eV (about 5%) in one of 11 Å. The search for forms had one round unless the method says two, and it can miss a lower one, above all in a glass. After one round, a harder search put some charge over 0.1 eV lower in r²SCAN in 18 of 70 random defects, by 0.55 eV on average (19% of those formation energies) and up to 1.3. After two, a third round did so in 8 of 50 others, by 0.47 eV on average (23% of those formation energies) and up to 1.0. A state with fewer than two unpaired electrons had our DFT code's light search for lower electronic states, and its standard one lowered none of 180 such states. In 139 defects, VASP's r²SCAN levels on the same structures differed by 0.02 eV on average (0.8% of the first layer's HSE06 gap). In 73 cases drawn at random, a wider search from another seed found a passivated form over 0.1 eV lower in r²SCAN for 21, by up to 3.44 eV (74% of its binding energy). In 69 cases, VASP's r²SCAN binding energy on the same structures differed by 0.03 eV on average (0.5%).", "notes": ["Bare: In r²SCAN the search found a lower electronic state for charge −1, whose energy is given without a relaxation of its own.", "Bare: The defect may have further levels in its own layer's wider gap, since a charge whose orbital lies in the bands of Si₀.₇₅Ge₀.₂₅ can't be kept on it here.", "Bare: At a level outside the gap of Si₀.₇₅Ge₀.₂₅, one of the two charges would in time give its carrier to those bands. It stays at the defect here, since this thin cell's gap is wider or its own atoms hold it.", "With the passivant: Other charges were tried only in r²SCAN, which gave none that HSE06 took up. This cell can't show a shallow level.", "With the passivant: The defect may have further levels in its own layer's wider gap, since a charge whose orbital lies in the bands of Si₀.₇₅Ge₀.₂₅ can't be kept on it here.", "Bare: In a separate study of the same states, a cell of twice the area moved HSE06's level +1/0 by -0.12 eV (13% of the gap). So the levels aren't converged to better than that."], "conventions": "Edges, levels and orbitals count from each functional's own valence edge of Si₀.₇₅Ge₀.₂₅, where that layer comes nearest to the bare defect. A built-in field makes that edge vary with depth, which moves any energy that changes the charge. A binding energy is what it takes to remove the passivant, and a reaction energy is negative where passivation gives energy off. A solid element has its r²SCAN structure, a dense k-mesh, and no spin unless it's Cr, Mn, Fe, Co or Ni. An energy at an edge or at mid-gap has the Fermi level there in Si₀.₇₅Ge₀.₂₅, and each defect in its lowest held charge. Atoms keep their numbers in the clean stack, added ones follow those, and z runs across the layers. Each near atom is at its periodic image nearest the defect, so a bond may cross the cell's edge. An IAO charge is an atom's charge in our DFT code's intrinsic atomic orbitals.", "band_edges_eV": {"HSE06": {"Si₀.₇₅Ge₀.₂₅": {"valence": 0.0, "conduction": 0.9}, "amorphous SiO₂": {"valence": -3.86, "conduction": 3.61}}, "HISS": {"Si₀.₇₅Ge₀.₂₅": {"valence": 0.0, "conduction": 1.16}, "amorphous SiO₂": {"valence": -4.38, "conduction": 4.16}}, "TASK": {"Si₀.₇₅Ge₀.₂₅": {"valence": 0.0, "conduction": 0.82}, "amorphous SiO₂": {"valence": -3.62, "conduction": 4.88}}, "r²SCAN": {"Si₀.₇₅Ge₀.₂₅": {"valence": 0.0, "conduction": 0.55}, "amorphous SiO₂": {"valence": -3.26, "conduction": 3.1}}, "G₀W₀ from HSE06, in the bulk crystal, on HSE06's scale, with no like correction to the defect's levels": {"known_error": "G₀W₀'s edges aren't shown to be better than the hybrids'. It has no vertex terms or vibrations, its gap of Si is 1.41 eV, or 26% over the 1.12 measured at room temperature, and a start from r²SCAN made seven crystals' gaps 6 to 15% narrower.", "Si₀.₇₅Ge₀.₂₅": {"valence": -0.55, "conduction": 0.61}}}, "reaction_energy_at_mid-gap_eV": {"exchanging atoms with rhombohedral Sb and Si": {"HSE06": 1.77, "HISS": 2.05, "r²SCAN": 1.65}}, "effect on the gap of Si₀.₇₅Ge₀.₂₅": {"bare, it has a deep level in the gap; with the passivant, it is neutral across the gap": ["HSE06", "HISS", "r²SCAN"]}, "lowest_held_charges_as_the_Fermi_level_rises_through_that_gap": {"bare": {"HSE06": ["+1", "0"], "HISS": ["+1", "0"], "TASK": ["0"], "r²SCAN": ["+1", "0"]}, "passivated": {"HSE06": ["0"], "HISS": ["0"], "r²SCAN": ["0"]}}, "charge_transition_levels_eV": {"bare": {"0/−1": {"HSE06": 1.73, "HISS": 2.1, "TASK": 1.83, "r²SCAN": 1.35}}, "passivated": "No deep level was found."}, "agreement_of_the_functionals": {"all_give_the_reaction_with_the_elements_one_sign": true, "all_give_one_effect_on_the_gap": true}, "bare_at_mid-gap_in_HSE06": [{"charge": "+1", "net_spin_moment_mu_B": 0, "atoms": [{"atom": "Si126", "bonds_angstrom": {"O208": 1.567, "O204": 1.585, "O172": 1.593, "O168": 1.815}, "bond_angles_degrees": [101.8, 105.2, 109.5, 112.2, 113.9, 114.4], "iao_charge": 1.84, "iao_charge_in_the_clean_stack": 1.58}], "new_bonds_angstrom": {"Si126–O168": 1.81}, "largest_move_of_a_host_atom_angstrom": {"within 5 Å": 1.83, "beyond": 0.72}, "included_correction_for_periodic_images_eV": 0.11}], "passivated_in_HSE06": [{"charge": "0", "net_spin_moment_mu_B": 0, "atoms": [{"atom": "Sb232", "bonds_angstrom": {"O208": 1.906, "O172": 1.937, "O204": 1.967}, "bond_angles_degrees": [89.8, 90.8, 93.4], "iao_charge": 1.58}], "new_bonds_angstrom": {"O172–Sb232": 1.94, "O204–Sb232": 1.97, "O208–Sb232": 1.91}, "largest_move_of_a_host_atom_angstrom": {"within 5 Å": 0.17, "beyond": 0.1}, "included_correction_for_periodic_images_eV": 0.0, "near_atoms_angstrom": {"Sb232": [0.0, 0.0, 0.0], "O208": [-1.53, -1.09, 0.33], "O172": [0.7, -0.47, 1.74], "O204": [0.91, -1.5, -0.9], "Si139": [0.51, -1.77, -2.43], "O194": [0.23, -0.31, -3.07], "Si143": [2.18, -0.6, 2.32], "O164": [1.38, 2.9, 0.82], "Si147": [-2.7, -2.15, 0.44], "O212": [3.13, 0.6, 1.75], "O210": [-0.89, -2.57, -2.6], "O218": [-0.8, 2.93, 2.27], "O196": [-2.99, 1.61, 2.02], "O190": [2.24, 1.35, -3.03], "O199": [2.91, -1.99, 1.92], "Si132": [0.92, 0.91, -3.83], "O206": [-1.43, 3.37, -1.79]}}], "charges_tried_and_not_held_with_the_passivant": {"r²SCAN": {"−2": "an electron lay in the stack's own empty states, wholly or in part"}}, "run_times": ["r²SCAN relaxation in our DFT code, 9 runs (230 to 231 atoms): 51 to 594 s each on 16 vCPUs (AMD EPYC, Intel Xeon).", "search of the defect's forms with the learned potential PET-MAD, 2 runs (230 atoms): 214 to 583 s each on 16 vCPUs (AMD EPYC).", "r²SCAN single point with a search for lower states in our DFT code, 4 runs (230 to 231 atoms): 155 to 1,405 s each on 16 vCPUs (AMD EPYC, Intel Xeon).", "r²SCAN rough single points on the proposed forms in our DFT code, 5 runs (230 atoms): 26 to 93 s each on 16 vCPUs (AMD EPYC, Intel Xeon).", "HSE06 relaxation in our DFT code (231 atoms): 279 s on 16 vCPUs (AMD EPYC).", "HSE06 single point with a search for lower states in our DFT code, 4 runs (230 to 231 atoms): 31 to 43 s each on one H200.", "HSE06 relaxation in our DFT code, 3 runs (230 atoms): 14 to 30 s each on one H200.", "HISS single point with a search for lower states in our DFT code, 4 runs (230 to 231 atoms): 48 to 75 s each on one H200.", "TASK single point with a search for lower states in our DFT code, 4 runs (230 to 231 atoms): 124 to 415 s each on 16 vCPUs (AMD EPYC, Intel Xeon).", "r²SCAN relaxation in our DFT code, 4 runs (230 atoms): 11 to 15 s each on one H100.", "r²SCAN single point with a search for lower states in our DFT code (230 atoms): 12 s on one H100.", "HSE06 relaxation in our DFT code (230 atoms): 15 s on one H100.", "HSE06 single point with a search for lower states in our DFT code (230 atoms): 40 s on one H100.", "HISS single point with a search for lower states in our DFT code (230 atoms): 49 s on one H100."]}